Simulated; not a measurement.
{"step": "Co(PF3)3* → Co(PF3)2* + PF3*", "face": "CoAl(110)", "about": "Part of a network of reactions for the thermal atomic layer deposition of CoAl on itself. The slab was cut from the crystal at rev-vdW-DF2's lattice (a = 2.839 Å), and is 6.2 Å thick, with its lowest 50% of atoms held and Al and Co outermost. It's the face that NiAl and RhAl have lowest in rev-vdW-DF2, and its surface energy is 5% above that of CoAl's own lowest, (210), at the middle of the film's range of chemical potentials. In rev-vdW-DF2's tests of this slab with Cl, CO and an adatom, a finer k-mesh than the energies' moved an energy of adsorption by up to 0.02 eV (0.8%), a wider cell (where the site was the same) by 0.006 eV (0.3%), and more held layers by 0.04 eV (1.9%), where the percentages are of those energies' mean size. The clean slab has no moment in rev-vdW-DF2, but r²SCAN+rVV10 has a magnetic state that is 41 meV an atom lower, which isn't used.", "method": "Plane-wave PAW DFT in our DFT code. rev-vdW-DF2 made the structures and vibrations, from starts that learned potentials proposed, and r²SCAN+rVV10, optB88-vdW and RPBE are single points on those structures. optB88-vdW is close kin to rev-vdW-DF2, so their agreement shows little, and RPBE has no dispersion, so it binds large fragments too weakly. A star marks what is adsorbed. Each fragment is alone in its cell on a clean face, where a film that grows is crowded and rough. Energies are electronic, with no zero-point energy unless they say so. The slab is Al56Co56, with its lowest 56 atoms held, in a cell of 1.60 nm² by 25 Å, with a dipole correction. Its k-mesh is 2×2 shifted for structures and 2×2 shifted for energies, which are extrapolated from a Gaussian smearing of 0.2 eV. Each energy had a search for lower electronic states. rev-vdW-DF2's also tested for a magnet, and the other methods have spin only where it found one. Wavenumbers are with the slab held still, so by the reduced mass the stretch of a bond to one of its atoms is too low, by up to about half where that atom is much the lighter. Reactants and products are each at their lowest found, and apart, from runs that aren't among those timed here. Atoms count as bonded within 1.22 times the sum of their covalent radii plus 0.1 Å, and hollows of different stacking aren't told apart.", "search": "The learned potential PET-MAD began 18 scans and 40 guesses with the bonds half made, and refined the lowest, which it also tried at 24 other places. Another learned potential climbed from 32 copies of the lowest tops. A second search began from a low pose of Co(PF3)3* that DFT had relaxed, and DFT also tried pulling that apart. DFT tried 1 of the lowest paths, and a lower one may exist. Moves between sites and conformers are taken to be faster than the step. One calculator jumped between all these structures, which is the likely cause of any warning on its trajectory's energy.", "known_errors": ["Against 15 barriers of small molecules on Ru, Rh, Ir and NiAl, derived from measurements (three are those of functionals that match molecular beams, one of them RPBE), the mean absolute error was 0.41 eV (46% of the mean size) in rev-vdW-DF2, 0.50 (55%) in r²SCAN+rVV10, 0.35 (39%) in optB88-vdW and 0.16 (18%) in RPBE. On average rev-vdW-DF2 put the 7 from the gas 0.56 eV (77%) too low, the 5 splittings on the surface 0.29 eV (31%) too low and the 3 recombinations 0.28 eV (22%) too high. In rev-vdW-DF2, 29 differences between them of over 0.2 eV (0.87 on average) were 58% off, and 86% had the right sign. So rev-vdW-DF2 missed our pass mark (0.2 eV and 25%, with differences under 50% off and 85% right in sign). RPBE met it. Trends between faces are barely tested. No measured case had a halogen, a precursor or a large ligand, or was on Mo or a silicide.", "In all 26 whole reactions that were checked against tabulated enthalpies (of metal halides, carbonyls and RuO₄), all four methods put the way from the gaseous precursor to the film too far uphill, by a mean 1.6 to 1.9 eV a molecule (47% to 57% of the mean size). Their spread doesn't show this error, and how it's shared among the steps is unknown.", "A random 162 steps were searched again on PET-MAD alone, about three times as hard and from another seed. In rev-vdW-DF2 its top was over 0.1 eV lower (about 14% of a typical barrier) in 24, and that much higher in 11. Only 10 of the lower ones were converged saddles that lead to the products, and those were at most 0.5 eV lower.", "As a test of the program alone, VASP made r²SCAN+rVV10 single points on the same structures for 1099 steps of smaller fragments without spin. Its barriers differed from our DFT code's by a mean 0.004 eV (0.6% of their mean size), and by at most 0.03."], "outcome": "On the lowest proposed path DFT couldn't converge this step's saddle, so the barrier is only an estimate, which may be too high or too low. The top is no stationary point: DFT relaxed it with its reacting coordinates held where PET-MAD's path was highest, and with springs on any other bond within the adsorbate that was about to part. Its distances from the slab were held too, as a first relaxation slid away from that point or was otherwise unsound. ", "reaction_energy_eV": {"rev-vdW-DF2": -0.65, "r²SCAN+rVV10": -0.52, "optB88-vdW": -0.59, "RPBE": -0.76, "range": "0.24 eV, 38% of their mean size (0.13 eV without RPBE)", "signs": "agree"}, "in_rev-vdW-DF2": {"apart": {"Co(PF3)3*": "Co to 2 Al", "Co(PF3)2*": "Co to 2 Al and 2 Co", "PF3*": "P to 1 Co"}, "at_the_top": {"bonds_to_the_slab_Å": {"Co1–Co(s)": [2.29], "Co1–Al(s)": [2.34, 2.82], "P3–Co(s)": [2.04]}, "own_bonds_Å": {"Co1–P3": 2.81, "F2–P3": 1.59, "P3–F4": 1.65, "P3–F5": 1.58, "Co1–P7": 2.04, "F6–P7": 1.58, "P7–F8": 1.6, "P7–F9": 1.59, "Co1–P11": 2.07, "F10–P11": 1.59, "P11–F12": 1.58, "P11–F13": 1.59}, "bader_charge_e": -0.94, "bader_charges_e": {"Co1": -0.41, "F2": -0.81, "P3": 2.13, "F4": -0.81, "F5": -0.8, "F6": -0.79, "P7": 2.28, "F8": -0.82, "F9": -0.81, "F10": -0.81, "P11": 2.31, "F12": -0.79, "F13": -0.81}, "work_function_eV": {"clean": 5.01, "with_it": 5.55}, "d_band_centre_of_the_bonded_atoms_when_clean_eV": -0.72, "largest_move_of_a_slab_atom_Å": 0.28, "wavenumbers_cm-1": "73i 20 28 39 39 45 57 77 81 92 97 130 160 179 187 204 206 214 225 308 326 332 342 350 357 372 375 489 495 502 614 753 765 771 790 795 814 822 856", "structure_Å": "Co1 0.00 0.00 1.76; F2 2.09 2.16 2.84; P3 2.65 0.89 2.06; F4 4.21 1.37 2.30; F5 2.72 -0.13 3.26; F6 -0.17 -1.56 4.46; P7 0.07 -1.69 2.90; F8 -0.90 -2.95 2.71; F9 1.43 -2.52 3.00; F10 -2.24 1.28 3.50; P11 -0.70 1.38 3.13; F12 -0.14 1.39 4.61; F13 -0.67 2.95 2.90; Al(s) -0.01 1.42 -0.11; Al(s) -2.26 -0.34 0.10; Co(s) 0.01 -1.25 -0.17; Co(s) 2.32 0.53 0.08"}}, "notes": ["Whatever has over nine atoms other than H is in a wider cell than the rest. Each energy is taken against its own cell's clean slab."], "doubts": ["Some of these results are doubtful; see the notes after them."], "notes_on_the_results": {"doubts": ["The top had the program's warning on its electronic state: unconfirmed nonmagnetic state."]}, "run_times": ["a search for a fragment's poses with the learned potential PET-MAD (125 atoms): 1,683 s on 16 vCPUs (AMD EPYC).", "a search for a step's saddles with the learned potential PET-MAD, 2 runs (125 atoms): 3,087 to 5,218 s each on 16 vCPUs (Intel Xeon).", "rev-vdW-DF2 search for a saddle and its ends in our DFT code, with the learned potential PET-MAD choosing the steps, 4 runs (125 atoms): 767 to 19,853 s each on 16 vCPUs (AMD EPYC, Intel Xeon).", "rev-vdW-DF2 relaxation of a slab in our DFT code (112 atoms): 90 s on 16 vCPUs (AMD EPYC).", "rev-vdW-DF2 single point on a slab in our DFT code, with a search for lower electronic states, 3 runs (112 to 125 atoms): 39 to 1,781 s each on 16 vCPUs (AMD EPYC).", "r²SCAN+rVV10 single point on a slab in our DFT code, with a search for lower electronic states, 2 runs (112 to 125 atoms): 229 to 248 s each on 16 vCPUs (AMD EPYC, Intel Xeon).", "optB88-vdW single point on a slab in our DFT code, with a search for lower electronic states, 2 runs (112 to 125 atoms): 59 to 67 s each on 16 vCPUs (AMD EPYC, Intel Xeon).", "RPBE single point on a slab in our DFT code, with a search for lower electronic states, 2 runs (112 to 125 atoms): 31 to 37 s each on 16 vCPUs (AMD EPYC).", "searches for saddles and their ends with a learned potential, and not DFT (125 atoms): 26 s on one shared H100.", "rev-vdW-DF2 relaxation of a held top in our DFT code, with the learned potential PET-MAD choosing the steps, 2 runs (125 atoms): 113 to 131 s each on 16 vCPUs (AMD EPYC, Intel Xeon).", "rev-vdW-DF2 force constants of an adsorbate by finite differences in our DFT code, 3 runs (125 atoms): 647 to 1,672 s each on 16 vCPUs (AMD EPYC, Intel Xeon)."]}